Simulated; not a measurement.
{"formula": "Ir2ZrSn", "space_group": "P6_3/mmc", "property": "Mössbauer parameters", "of": {"nucleus": "193Ir"}, "method": {"name": "r²SCAN", "program": "dft", "known_error": "These runs use's own PAW data, which differ from the ground state's."}, "notes": ["Spin–orbit coupling is left out, which can move the gradients at and beside Ir and Sn. In our tests it moved some heavy elements' by next to nothing, and Bi's in Bi₂Se₃ by over half."], "values": {"sites": {"Ir": {"isomer_shift_mm_per_s": 0.18, "quadrupole_splitting_mm_per_s": -3.49, "Vzz_1e21_V_per_m2": -22.6, "asymmetry": 0, "Vzz_axis": "along c (towards a neighbouring Ir)"}}}, "structure": {"cell": {"a": 4.391, "c": 8.732}, "sites": [["Zr", "2c", "1/3", "2/3", 0.25], ["Ir", "4f", "1/3", "2/3", 0.5971], ["Sn", "2a", 0, 0, 0]], "relaxed_in": "r²SCAN", "starting_structure": "a guess, made by putting other elements into a known structure and scaling its cell"}, "ground_state": {"method": "r²SCAN", "program": "dft", "energy_above_hull_meV_per_atom": 86, "magnetic_order": "none"}, "notes_on_the_results": {"notes": ["The parameters are for atoms at rest. Velocities are for the γ ray of 73 keV. The splitting has the sign of eQVzz, for the ground level's tabulated quadrupole moment Q of +751 mb (Stone, IAEA, INDC(NDS)-0833, 2021).", "By Löwdin's projections in the DFT code, Ir's d orbitals hold 8.12 electrons, and dxy + dx²−y² − (dxz + dyz)/2 − dz² is −0.04, with z along the axis of Vzz. These counts move charge from anions to cations, so they compare only between sites with like neighbours, and to about 0.03 electron. A positive imbalance makes Vzz more positive, but uneven p orbitals, which aren't counted, often outweigh it.", "The isomer shift is against Ir metal, from the density at the nucleus by a straight line that is fitted to the measured shifts of 7 sites. So few sites make the known error itself unsure, and five of them are complex ions, which we calculated in salts of our own choice."]}, "run_times": {"this_property": ["r²SCAN single point with electric field gradients (8 atoms, 3,610 k-points): 48 s on 4 vCPUs (Intel Xeon).", "r²SCAN single point with electric field gradients on a coarser k-mesh as a check (8 atoms, 1,800 k-points): 61 s on 4 vCPUs (Intel Xeon).", "r²SCAN single point (8 atoms, 726 k-points): 18 s on 4 vCPUs (AMD EPYC).", "Together these used 8.5 vCPU-minutes."]}}